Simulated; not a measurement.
{"formula": "La2Fe5Co12", "space_group": "R-3m", "property": "electric field gradients and quadrupole couplings", "method": {"name": "r²SCAN", "program": "dft", "known_error": "In our tests on 74 crystals, none a known magnet or with a U, 83 quadrupole couplings lay typically 10% from the measured ones, but small ones can be far off, and in four salts with nearly degenerate d orbitals Fe's Mössbauer splittings were mostly 1.6 to 3 times too large."}, "notes": ["The gradients are for atoms at rest. Vzz is the tensor's principal value of largest size. A coupling is the size of eQVzz/h, for the isotope's tabulated quadrupole moment Q (Stone, IAEA, INDC(NDS)-0833, 2021). A site's number counts its element's sites in the structure's order.", "The gradients are those of the magnetic state, whose order, uneven filling of the orbitals or slight distortion can give a site a gradient or an asymmetry that the structure's symmetry forbids. Where it makes a site's atoms differ, the largest is given. An NQR line leaves out the hyperfine field of that order, which would split it.", "The remaining notes are on the crystal's structure and ground state.", "r²SCAN puts the magnetic metals Cr, Fe and Co too low in energy beside many of their compounds, so one that has been made can seem unstable, most of all where that element is among its competing phases.", "r²SCAN can give a metal moments that are too large, or that the real one lacks, and can choose the wrong order."], "caution": "Some of these results are doubtful; see the notes after them.", "structure": {"cell": {"a": 8.488, "c": 12.371}, "sites": [["La", "6c", 0, 0, 0.3446], ["Fe", "6c", 0, 0, 0.0947], ["Fe", "9d", 0.5, 0, 0.5], ["Co", "18f", 0.2824, 0, 0], ["Co", "18h", 0.1638, 0.8362, 0.1738]], "relaxed_in": "r²SCAN", "starting_structure": "a calculated one from the Alexandria database"}, "values": {"sites": {"La": {"Vzz_1e21_V_per_m2": 5.91, "asymmetry": 0.0, "isotope": "139La", "quadrupole_coupling_size_MHz": 29.4, "highest_NQR_line_MHz": 6.3}, "Fe1": {"Vzz_1e21_V_per_m2": 0.7, "asymmetry": 0.0}, "Fe2": {"Vzz_1e21_V_per_m2": 5.18, "asymmetry": 0.21}, "Co1": {"Vzz_1e21_V_per_m2": -3.71, "asymmetry": 0.21, "Vzz_axis": "at 75° to its shortest bond (to Co)", "isotope": "59Co", "quadrupole_coupling_size_MHz": 37.6, "highest_NQR_line_MHz": 8.03}, "Co2": {"Vzz_1e21_V_per_m2": -5.93, "asymmetry": 0.59, "Vzz_axis": "at right angles to c", "isotope": "59Co", "quadrupole_coupling_size_MHz": 60.2, "highest_NQR_line_MHz": 12.4}}}, "ground_state": {"method": "r²SCAN", "program": "dft", "energy_above_hull_meV_per_atom": 126, "magnetic_order": "ferromagnetic"}, "notes_on_the_results": {"notes": ["By Löwdin's projections, Co1's d orbitals hold 7.77 electrons, and dxy + dx²−y² − (dxz + dyz)/2 − dz² is 0.00, with z along the axis of Vzz; Co2's d orbitals hold 7.74 electrons, and dxy + dx²−y² − (dxz + dyz)/2 − dz² is −0.04, with z along the axis of Vzz. These counts move charge from anions to cations, so they compare only between sites with like neighbours, and to about 0.03 electron. A positive imbalance makes Vzz more positive, but uneven p orbitals, which aren't counted, often outweigh it.", "At La, Fe1 and Fe2, a coarser mesh of k-points may change the gradient by up to a quarter, or by 0.04 × 10²¹ V/m² where it is small."]}, "run_times": {"this_property": ["r²SCAN single point with electric field gradients, 2 runs (19 atoms, spin-polarised): 55 s (400 k-points) and 3.3 min (864 k-points) on 16 vCPUs.", "r²SCAN single point (19 atoms, 400 k-points, spin-polarised): 2.0 min on 16 vCPUs (Intel Xeon).", "Together these used 1.7 vCPU-hours."]}}